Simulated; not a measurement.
{"formula": "HgAsP", "space_group": "P3m1", "property": "spin–orbit splittings at the band edges", "method": {"name": "r²SCAN with spin–orbit coupling", "program": "dft", "known_error": "In our tests on 11 semiconductors with no atom heavier than tellurium, r²SCAN's split-off energies were typically 5% under the measured ones (in Carrier and Wei, arXiv:cond-mat/0403409), while its gaps are usually too narrow, and its spin splittings have had only one test against measurement (Sakano et al., arXiv:1205.3005)."}, "notes": ["The bands, and so the gap, were made self-consistent with spin–orbit coupling, with no atom moved.", "The remaining notes are on the crystal's structure and ground state.", "Without spin–orbit coupling, a narrow gap in r²SCAN+rVV10 of a compound of Sb, Te, Hg or Tl can be too wide as well as too narrow."], "structure": {"cell": {"a": 3.414, "c": 7.417}, "sites": [["Hg", "1a", 0, 0, 0], ["As", "1b", "1/3", "2/3", 0.4239], ["P", "1c", "2/3", "1/3", 0.6001]], "relaxed_in": "r²SCAN+rVV10", "starting_structure": "a calculated one from the Alexandria database"}, "values": {"r²SCAN_gap_without_the_coupling_eV": 0.56, "r²SCAN_gap_with_the_coupling_eV": 0.46, "valence_top_at": "Γ", "conduction_bottom_at": "M", "valence_spin_splitting_meV": 0, "valence_spin_splitting_coefficient_α_eV_Å": "under 0.05", "conduction_spin_splitting_meV": 0, "conduction_spin_splitting_coefficient_α_eV_Å": "under 0.05"}, "ground_state": {"method": "r²SCAN+rVV10", "program": "dft", "energy_above_hull_meV_per_atom": 66, "magnetic_order": "none"}, "notes_on_the_results": {"notes": ["Without the coupling, neither edge is a threefold level that lies clear of the other bands, so no split-off energy is given.", "Spins at the valence edge: the band's two branches lie within 1 meV of each other. Near Γ they have no splitting that is linear in k, or one with a coefficient under 0.05 eV Å. The fit gives about 0.022, which is too small to be resolved here.", "Spins at the conduction edge: the band's two branches lie within 1 meV of each other. Near M they have no splitting that is linear in k, or one with a coefficient under 0.05 eV Å. The fit gives about 0.018, which is too small to be resolved here."]}, "run_times": {"this_property": ["r²SCAN single point, 2 runs (3 atoms): 5 s (144 k-points) and 7 s (605 k-points) on 4 vCPUs (AMD EPYC).", "r²SCAN single point with band energies, 2 runs (3 atoms, 405 k-points): 7 s (bands at 45 k-points) and 18 s (bands at 213 k-points) on 4 vCPUs (AMD EPYC).", "r²SCAN+SOC single point with band energies (3 atoms, 243 k-points, with a search for the band edges over many further k-points): 15 s on 4 vCPUs (AMD EPYC).", "Together these used 3.5 vCPU-minutes."]}}